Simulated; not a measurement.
{"material": "amorphous Tb₁O₀.₉₁N₀.₃₉ on GaAs", "family": "amorphous insulators on silicon, germanium and other cubic channels", "design": {"channel": "GaAs", "host": "Tb", "guest": null, "share": 0.5, "nitrogen": 0.3}, "what": "one periodic stack of partly crystallised Tb₁O₀.₉₁N₀.₃₉ and GaAs(001), with two interfaces", "formula": "Ga48Tb54As40N24O57", "method": "A stack is periodic, with two abrupt interfaces on GaAs(001), and has no native oxide, interlayer, hydrogen or fixed charge. Both of the channel's faces end in Ga. The insulator has just enough extra anions to take the electrons of the faces' cut bonds. The insulator was melted and quenched between the faces by the learned potential PET-MAD, with every mass set to 25 u, under restraints that keep the channel whole, its back bonds free of anions, the anions apart and the film unpolarised. Then r²SCAN relaxed it for up to about eight steps at one k-point, with the channel's inner planes held, and lined up the two sides by the potentials at their atoms. The insulator's edges are medians over 6 cells of the glass alone, which PET-MAD quenched and r²SCAN relaxed. They are from PBE0 with 1/ε∞ of exact exchange, in one snapshot of PET-MAD's zero-point and 300 K vibrations. The channel's edges are HSE06's at r²SCAN's lattice, with the valence edge raised as spin–orbit coupling raises r²SCAN's. The code is our DFT code, but for the channel's lattice and spin–orbit shift and the glass's ε∞, which are VASP's.", "check_against_measurements": {"summary": "This method failed its check, against internal photoemission from one group on 12 channels and photoemission from seven groups on silicon. Between channels, a change in the insulator's conduction edge over the channel's valence edge was 0.68 eV off (root mean square), where 0.5 was allowed and predicting no change gives 0.70. A change of insulator was 0.69 eV off for electrons, against 0.64, and 0.87 for holes, against 0.92. Without silica, both were about twice as far off as predicting no change. Against internal photoemission, the conduction edges of insulators other than silica lay 0.5 eV too low on silicon, on average, and 0.5 eV too high on germanium. Barriers for holes were 0.7 eV too high on average, and Al₂O₃'s and HfO₂'s on silicon 0.9 to 2.3 eV too high. Nine of the alloy channels weren't compared, SiGe among them. The channel's gap, which the barrier for electrons subtracts, is unchecked, as are the density, the permittivity and the bonds.", "properties": {}}, "known_limit": "Where our DFT code holds a lanthanide's 4f shell in the core, it uses pslibrary's PAW files with an added f projector. That projector was set by agreement with VASP, so a repeat in VASP isn't wholly independent.", "caveats": ["The potential feels no long-range field, and it sets where the ions near the interface end up, and so the interface's dipole. Melting eight pairs again in r²SCAN moved their mean barriers by up to 0.7 eV, and the standard errors leave that out.", "A stack has a gap if r²SCAN gives it over 0.3 eV at its one k-point. The others are averaged in, and the mean is unsound if they are the majority.", "The learned potential treated Tb as Y. DFT has Tb with its 4f shell in the core, so the edges leave out any 4f levels.", "By our own rule, a cell is partly crystallised if its cations' strongest Bragg peak is over half a perfect crystal's. Glassy ones have 0.15 to 0.4 of it, and some lie between.", "The hybrid's gaps of these glasses can miss those of real films by about 2 eV either way. Silica's is 9.9 eV against a measured 8.9 (Afanas'ev and Stesmans, 2000)."], "this_stack": {"electron_barrier_ev": 1.208, "hole_barrier_ev": 0.759, "r2scan_gap_at_one_k_point_ev": 0.033}, "mean_of_all_stacks": {"electron_barrier_ev": 1.064, "hole_barrier_ev": 0.901, "percent_with_a_gap": 80.0}, "partly_crystallised": true, "strongest_bragg_peak_of_the_cations": 0.537, "mean_atom_of_the_channel_faces": {"bonds_to_insulator_anions": 1.875, "bonds_to_insulator_cations": 0.062, "bonds_along_the_face": 0.125, "share_with_under_four_bonds": 0.0}, "largest_force_left_ev_angstrom": 0.092, "quench_ps": 13.8, "structure_from_learned_potential": {"lattice_angstrom": [[11.336, 0.0, 0.0], [0.0, 11.336, 0.0], [0.0, 0.0, 32.585]], "sites_fractional": [["Ga", 0.9756, 0.987, 0.4476], ["Ga", 0.299, 0.3034, 0.4321], ["Ga", 0.9861, 0.4768, 0.4366], ["Ga", 0.2655, 0.7687, 0.4297], ["Ga", 0.4648, 0.9984, 0.4407], ["Ga", 0.7646, 0.2603, 0.4443], ["Ga", 0.4552, 0.4648, 0.43], ["Ga", 0.7775, 0.7751, 0.4387], ["As", 0.1259, 0.3739, 0.3907], ["As", 0.37, 0.1316, 0.3919], ["As", 0.1144, 0.8807, 0.394], ["As", 0.376, 0.627, 0.3881], ["As", 0.6259, 0.372, 0.3962], ["As", 0.872, 0.1216, 0.3966], ["As", 0.6228, 0.8842, 0.3981], ["As", 0.8746, 0.6252, 0.3931], ["Ga", 0.9966, 0.2445, 0.35], ["Ga", 0.2456, 0.9999, 0.3493], ["Ga", 0.0006, 0.7481, 0.3493], ["Ga", 0.2463, 0.5016, 0.3468], ["Ga", 0.5043, 0.2502, 0.3495], ["Ga", 0.7482, 0.0021, 0.3509], ["Ga", 0.5076, 0.7569, 0.3492], ["Ga", 0.7479, 0.4998, 0.3504], ["As", 0.125, 0.125, 0.3044], ["As", 0.375, 0.375, 0.3044], ["As", 0.125, 0.625, 0.3044], ["As", 0.375, 0.875, 0.3044], ["As", 0.625, 0.125, 0.3044], ["As", 0.875, 0.375, 0.3044], ["As", 0.625, 0.625, 0.3044], ["As", 0.875, 0.875, 0.3044], ["Ga", 0.0, 0.0, 0.2609], ["Ga", 0.25, 0.25, 0.2609], ["Ga", 0.0, 0.5, 0.2609], ["Ga", 0.25, 0.75, 0.2609], ["Ga", 0.5, 0.0, 0.2609], ["Ga", 0.75, 0.25, 0.2609], ["Ga", 0.5, 0.5, 0.2609], ["Ga", 0.75, 0.75, 0.2609], ["As", 0.125, 0.375, 0.2174], ["As", 0.375, 0.125, 0.2174], ["As", 0.125, 0.875, 0.2174], ["As", 0.375, 0.625, 0.2174], ["As", 0.625, 0.375, 0.2174], ["As", 0.875, 0.125, 0.2174], ["As", 0.625, 0.875, 0.2174], ["As", 0.875, 0.625, 0.2174], ["Ga", 0.0, 0.25, 0.1739], ["Ga", 0.25, 0.0, 0.1739], ["Ga", 0.0, 0.75, 0.1739], ["Ga", 0.25, 0.5, 0.1739], ["Ga", 0.5, 0.25, 0.1739], ["Ga", 0.75, 0.0, 0.1739], ["Ga", 0.5, 0.75, 0.1739], ["Ga", 0.75, 0.5, 0.1739], ["As", 0.125, 0.125, 0.1305], ["As", 0.375, 0.375, 0.1305], ["As", 0.125, 0.625, 0.1305], ["As", 0.375, 0.875, 0.1305], ["As", 0.625, 0.125, 0.1305], ["As", 0.875, 0.375, 0.1305], ["As", 0.625, 0.625, 0.1305], ["As", 0.875, 0.875, 0.1305], ["Ga", 0.9926, 0.0051, 0.0864], ["Ga", 0.2515, 0.2514, 0.0852], ["Ga", 0.0013, 0.4984, 0.0874], ["Ga", 0.2532, 0.7495, 0.0849], ["Ga", 0.4969, 0.0034, 0.084], ["Ga", 0.7502, 0.2515, 0.0883], ["Ga", 0.4922, 0.5063, 0.0864], ["Ga", 0.7497, 0.7554, 0.0865], ["As", 0.1281, 0.3815, 0.0409], ["As", 0.3779, 0.1389, 0.037], ["As", 0.1225, 0.8834, 0.0434], ["As", 0.3716, 0.6244, 0.0355], ["As", 0.6243, 0.3798, 0.0483], ["As", 0.8615, 0.129, 0.04], ["As", 0.6349, 0.8874, 0.0403], ["As", 0.8803, 0.627, 0.0446], ["Ga", 0.9986, 0.2527, 0.002], ["Ga", 0.2203, 0.0335, 0.999], ["Ga", 0.023, 0.731, 0.0012], ["Ga", 0.2156, 0.5132, 0.9869], ["Ga", 0.5287, 0.2703, 0.994], ["Ga", 0.7163, 0.0415, 0.9865], ["Ga", 0.5255, 0.7485, 0.9983], ["Ga", 0.734, 0.516, 0.0065], ["Tb", 0.7733, 0.2541, 0.9275], ["Tb", 0.4965, 0.5325, 0.6841], ["N", 0.7296, 0.4604, 0.5505], ["Tb", 0.7335, 0.8166, 0.5328], ["O", 0.4454, 0.983, 0.8765], ["O", 0.7039, 0.1888, 0.4913], ["Tb", 0.7187, 0.5848, 0.6027], ["Tb", 0.5758, 0.0834, 0.5296], ["O", 0.4726, 0.8427, 0.8093], ["O", 0.6456, 0.6384, 0.9784], ["O", 0.334, 0.455, 0.828], ["O", 0.9106, 0.2967, 0.7986], ["N", 0.8917, 0.8574, 0.471], ["Tb", 0.2602, 0.5194, 0.6128], ["Tb", 0.1559, 0.2781, 0.924], ["O", 0.237, 0.4456, 0.935], ["Tb", 0.9846, 0.0286, 0.5509], ["Tb", 0.0288, 0.739, 0.7628], ["N", 0.6102, 0.1539, 0.9632], ["O", 0.0349, 0.0035, 0.8812], ["O", 0.1172, 0.2932, 0.8581], ["Tb", 0.7322, 0.2562, 0.8243], ["Tb", 0.0433, 0.2667, 0.4923], ["O", 0.6593, 0.3691, 0.877], ["N", 0.4864, 0.8269, 0.9488], ["O", 0.6537, 0.3747, 0.7778], ["N", 0.1381, 0.368, 0.7525], ["O", 0.4913, 0.3901, 0.9601], ["O", 0.3912, 0.6402, 0.6416], ["O", 0.1856, 0.0798, 0.5727], ["O", 0.6353, 0.6197, 0.8033], ["N", 0.6885, 0.0687, 0.81], ["Tb", 0.7435, 0.7893, 0.9402], ["N", 0.1252, 0.6266, 0.7186], ["Tb", 0.2648, 0.5312, 0.7608], ["O", 0.3879, 0.6696, 0.7305], ["Tb", 0.5007, 0.807, 0.6065], ["O", 0.2368, 0.7053, 0.4819], ["O", 0.0455, 0.5225, 0.8774], ["N", 0.6499, 0.6291, 0.7102], ["Tb", 0.5244, 0.4731, 0.5398], ["O", 0.3581, 0.8929, 0.6534], ["Tb", 0.4519, 0.7494, 0.5072], ["O", 0.9523, 0.9563, 0.6234], ["Tb", 0.2546, 0.0093, 0.509], ["N", 0.2344, 0.0766, 0.8178], ["O", 0.3575, 0.8824, 0.4574], ["Tb", 0.4888, 0.7842, 0.8737], ["Tb", 0.7478, 0.2839, 0.6708], ["O", 0.5786, 0.2043, 0.6857], ["Tb", 0.9698, 0.7638, 0.6037], ["N", 0.3191, 0.3268, 0.6327], ["O", 0.425, 0.0864, 0.4883], ["N", 0.6249, 0.9071, 0.7193], ["Tb", 0.7396, 0.0109, 0.6175], ["O", 0.9788, 0.2326, 0.5538], ["Tb", 0.234, 0.5766, 0.8704], ["Tb", 0.2347, 0.9718, 0.8757], ["Tb", 0.544, 0.7481, 0.7563], ["Tb", 0.0228, 0.146, 0.8308], ["O", 0.7644, 0.2101, 0.6129], ["O", 0.7709, 0.439, 0.9573], ["Tb", 0.9989, 0.9989, 0.6869], ["N", 0.7997, 0.9984, 0.9381], ["N", 0.7062, 0.807, 0.6148], ["Tb", 0.4447, 0.0385, 0.9385], ["Tb", 0.2249, 0.9005, 0.5993], ["N", 0.0699, 0.0673, 0.4865], ["Tb", 0.138, 0.2404, 0.615], ["Tb", 0.7923, 0.6933, 0.8363], ["Tb", 0.8293, 0.5423, 0.5025], ["O", 0.0901, 0.432, 0.6292], ["N", 0.4096, 0.4096, 0.7298], ["Tb", 0.5165, 0.2645, 0.7473], ["O", 0.3746, 0.1265, 0.7294], ["Tb", 0.7757, 0.2748, 0.55], ["O", 0.1573, 0.6219, 0.8093], ["Tb", 0.0415, 0.7419, 0.5006], ["Tb", 0.0257, 0.4578, 0.8117], ["Tb", 0.2676, 0.294, 0.7008], ["Tb", 0.7517, 0.7704, 0.6823], ["Tb", 0.5981, 0.501, 0.9259], ["O", 0.5769, 0.8972, 0.5075], ["N", 0.042, 0.5372, 0.4883], ["O", 0.8966, 0.8506, 0.7196], ["N", 0.8799, 0.3647, 0.4653], ["Tb", 0.5294, 0.4649, 0.8274], ["N", 0.1195, 0.6373, 0.9675], ["O", 0.3601, 0.8636, 0.555], ["O", 0.6192, 0.4288, 0.6398], ["N", 0.5593, 0.6659, 0.5598], ["Tb", 0.9836, 0.2554, 0.7341], ["O", 0.84, 0.1194, 0.7018], ["Tb", 0.757, 0.5176, 0.7519], ["O", 0.8061, 0.6354, 0.903], ["O", 0.1487, 0.8891, 0.7224], ["Tb", 0.0066, 0.5243, 0.6791], ["N", 0.0815, 0.8551, 0.5526], ["O", 0.3205, 0.5063, 0.5517], ["O", 0.4547, 0.5412, 0.4814], ["O", 0.6826, 0.8271, 0.8775], ["O", 0.9671, 0.3164, 0.9488], ["O", 0.8813, 0.6831, 0.5492], ["O", 0.868, 0.4018, 0.7063], ["O", 0.5548, 0.2735, 0.5557], ["Tb", 0.2429, 0.5095, 0.4928], ["O", 0.4841, 0.2374, 0.8153], ["Tb", 0.7907, 0.9834, 0.862], ["Tb", 0.5056, 0.2508, 0.6189], ["O", 0.7104, 0.6837, 0.4803], ["Tb", 0.2878, 0.7732, 0.9541], ["N", 0.1135, 0.1664, 0.6815], ["O", 0.148, 0.7272, 0.629], ["O", 0.8468, 0.1768, 0.8722], ["O", 0.7789, 0.0112, 0.5525], ["N", 0.5436, 0.0422, 0.6125], ["Tb", 0.2557, 0.7493, 0.6878], ["Tb", 0.3027, 0.2533, 0.8385], ["Tb", 0.7848, 0.9837, 0.7554], ["O", 0.4882, 0.5873, 0.8793], ["Tb", 0.9941, 0.978, 0.9452], ["O", 0.3022, 0.1673, 0.9015], ["O", 0.0094, 0.08, 0.7655], ["O", 0.0981, 0.1363, 0.9767], ["N", 0.2445, 0.9572, 0.9485], ["N", 0.9007, 0.598, 0.7882], ["Tb", 0.2034, 0.0499, 0.7518], ["O", 0.2834, 0.7649, 0.8873], ["O", 0.2282, 0.311, 0.4844], ["Tb", 0.4943, 0.0321, 0.8138], ["Tb", 0.9514, 0.5383, 0.9315], ["Tb", 0.4915, 0.016, 0.6822], ["O", 0.9332, 0.797, 0.9588], ["O", 0.8769, 0.6346, 0.6466], ["O", 0.8578, 0.866, 0.8127]]}, "structure_after_r2scan": {"lattice_angstrom": [[11.336, 0.0, 0.0], [0.0, 11.336, 0.0], [0.0, 0.0, 32.585]], "sites_fractional": [["Ga", 0.9826, 0.9767, 0.447], ["Ga", 0.3031, 0.2946, 0.4315], ["Ga", 0.9912, 0.467, 0.4364], ["Ga", 0.2674, 0.7613, 0.4302], ["Ga", 0.4684, 0.9888, 0.4409], ["Ga", 0.7686, 0.2507, 0.4439], ["Ga", 0.4567, 0.4578, 0.4293], ["Ga", 0.7793, 0.7678, 0.4396], ["As", 0.1292, 0.3683, 0.3894], ["As", 0.3742, 0.1241, 0.3912], ["As", 0.1179, 0.8743, 0.3931], ["As", 0.3787, 0.6235, 0.3878], ["As", 0.6292, 0.366, 0.3957], ["As", 0.8763, 0.1141, 0.3957], ["As", 0.6255, 0.8785, 0.398], ["As", 0.878, 0.6182, 0.3929], ["Ga", 0.9953, 0.2427, 0.3499], ["Ga", 0.2458, 0.9986, 0.3493], ["Ga", 0.9988, 0.7459, 0.3492], ["Ga", 0.2467, 0.5008, 0.3469], ["Ga", 0.5039, 0.2484, 0.3492], ["Ga", 0.7474, 0.9996, 0.3507], ["Ga", 0.5073, 0.7558, 0.3493], ["Ga", 0.7474, 0.4973, 0.3506], ["As", 0.125, 0.125, 0.3044], ["As", 0.375, 0.375, 0.3044], ["As", 0.125, 0.625, 0.3044], ["As", 0.375, 0.875, 0.3044], ["As", 0.625, 0.125, 0.3044], ["As", 0.875, 0.375, 0.3044], ["As", 0.625, 0.625, 0.3044], ["As", 0.875, 0.875, 0.3044], ["Ga", 0.0, 0.0, 0.2609], ["Ga", 0.25, 0.25, 0.2609], ["Ga", 0.0, 0.5, 0.2609], ["Ga", 0.25, 0.75, 0.2609], ["Ga", 0.5, 0.0, 0.2609], ["Ga", 0.75, 0.25, 0.2609], ["Ga", 0.5, 0.5, 0.2609], ["Ga", 0.75, 0.75, 0.2609], ["As", 0.125, 0.375, 0.2174], ["As", 0.375, 0.125, 0.2174], ["As", 0.125, 0.875, 0.2174], ["As", 0.375, 0.625, 0.2174], ["As", 0.625, 0.375, 0.2174], ["As", 0.875, 0.125, 0.2174], ["As", 0.625, 0.875, 0.2174], ["As", 0.875, 0.625, 0.2174], ["Ga", 0.0, 0.25, 0.1739], ["Ga", 0.25, 0.0, 0.1739], ["Ga", 0.0, 0.75, 0.1739], ["Ga", 0.25, 0.5, 0.1739], ["Ga", 0.5, 0.25, 0.1739], ["Ga", 0.75, 0.0, 0.1739], ["Ga", 0.5, 0.75, 0.1739], ["Ga", 0.75, 0.5, 0.1739], ["As", 0.125, 0.125, 0.1305], ["As", 0.375, 0.375, 0.1305], ["As", 0.125, 0.625, 0.1305], ["As", 0.375, 0.875, 0.1305], ["As", 0.625, 0.125, 0.1305], ["As", 0.875, 0.375, 0.1305], ["As", 0.625, 0.625, 0.1305], ["As", 0.875, 0.875, 0.1305], ["Ga", 0.9936, 0.0034, 0.0865], ["Ga", 0.253, 0.249, 0.0855], ["Ga", 0.0032, 0.4964, 0.0876], ["Ga", 0.2538, 0.7481, 0.0849], ["Ga", 0.4981, 0.0021, 0.0841], ["Ga", 0.7512, 0.2498, 0.0884], ["Ga", 0.4937, 0.5042, 0.0869], ["Ga", 0.7508, 0.7538, 0.0868], ["As", 0.1292, 0.3772, 0.0416], ["As", 0.3791, 0.1358, 0.0375], ["As", 0.1217, 0.8796, 0.0438], ["As", 0.3726, 0.6197, 0.0365], ["As", 0.6225, 0.3746, 0.0492], ["As", 0.862, 0.1247, 0.0405], ["As", 0.6354, 0.8832, 0.041], ["As", 0.881, 0.6241, 0.0457], ["Ga", 0.0022, 0.2452, 0.003], ["Ga", 0.224, 0.0262, 0.9998], ["Ga", 0.0248, 0.7242, 0.002], ["Ga", 0.2193, 0.506, 0.9882], ["Ga", 0.53, 0.2631, 0.9943], ["Ga", 0.7189, 0.0331, 0.9879], ["Ga", 0.5275, 0.7411, 0.9995], ["Ga", 0.736, 0.5087, 0.0086], ["Tb", 0.7765, 0.244, 0.9291], ["Tb", 0.5014, 0.5145, 0.6852], ["N", 0.7352, 0.4461, 0.5506], ["Tb", 0.7326, 0.7975, 0.5352], ["O", 0.4508, 0.972, 0.8764], ["O", 0.7125, 0.1751, 0.4903], ["Tb", 0.719, 0.5646, 0.6043], ["Tb", 0.5852, 0.0687, 0.5286], ["O", 0.4735, 0.8278, 0.8091], ["O", 0.6472, 0.6305, 0.981], ["O", 0.3369, 0.4409, 0.8295], ["O", 0.9161, 0.28, 0.799], ["N", 0.8958, 0.8497, 0.47], ["Tb", 0.2656, 0.5013, 0.6135], ["Tb", 0.1599, 0.2694, 0.9255], ["O", 0.2399, 0.4388, 0.9362], ["Tb", 0.9879, 0.0133, 0.55], ["Tb", 0.0343, 0.7208, 0.7653], ["N", 0.6135, 0.1456, 0.965], ["O", 0.0364, 0.9888, 0.8829], ["O", 0.1212, 0.2806, 0.8592], ["Tb", 0.7363, 0.2406, 0.8259], ["Tb", 0.0486, 0.2548, 0.492], ["O", 0.6681, 0.358, 0.8788], ["N", 0.4908, 0.8163, 0.9492], ["O", 0.6617, 0.3594, 0.7782], ["N", 0.1459, 0.3515, 0.7534], ["O", 0.4949, 0.3814, 0.9597], ["O", 0.3966, 0.6229, 0.6422], ["O", 0.1902, 0.0623, 0.573], ["O", 0.6411, 0.6043, 0.8038], ["N", 0.6947, 0.0511, 0.8111], ["Tb", 0.7437, 0.7798, 0.9422], ["N", 0.1307, 0.6037, 0.7198], ["Tb", 0.2726, 0.5137, 0.7629], ["O", 0.3949, 0.6507, 0.731], ["Tb", 0.504, 0.7919, 0.6074], ["O", 0.2407, 0.6939, 0.4815], ["O", 0.0469, 0.51, 0.8794], ["N", 0.6576, 0.6108, 0.71], ["Tb", 0.5274, 0.4573, 0.5397], ["O", 0.361, 0.8756, 0.6548], ["Tb", 0.4551, 0.735, 0.5065], ["O", 0.9586, 0.9377, 0.6238], ["Tb", 0.2615, 0.9983, 0.5096], ["N", 0.2358, 0.0639, 0.8188], ["O", 0.3595, 0.8747, 0.4571], ["Tb", 0.4924, 0.7713, 0.874], ["Tb", 0.7526, 0.2666, 0.6715], ["O", 0.5834, 0.1868, 0.6866], ["Tb", 0.9733, 0.7466, 0.6027], ["N", 0.3251, 0.3075, 0.6337], ["O", 0.4318, 0.0774, 0.4881], ["N", 0.6319, 0.8896, 0.7194], ["Tb", 0.7455, 0.9931, 0.6182], ["O", 0.9839, 0.2173, 0.5537], ["Tb", 0.2382, 0.5638, 0.8723], ["Tb", 0.2373, 0.9585, 0.8772], ["Tb", 0.551, 0.7307, 0.7569], ["Tb", 0.0262, 0.1312, 0.832], ["O", 0.7651, 0.1936, 0.6131], ["O", 0.775, 0.428, 0.9606], ["Tb", 0.0049, 0.9786, 0.6875], ["N", 0.8005, 0.9883, 0.9396], ["N", 0.7119, 0.7891, 0.6139], ["Tb", 0.4495, 0.0284, 0.9389], ["Tb", 0.2284, 0.8827, 0.5993], ["N", 0.0768, 0.0555, 0.4859], ["Tb", 0.1449, 0.221, 0.6163], ["Tb", 0.797, 0.675, 0.8385], ["Tb", 0.8312, 0.5295, 0.5015], ["O", 0.0953, 0.4106, 0.6289], ["N", 0.4169, 0.3918, 0.7318], ["Tb", 0.5248, 0.2472, 0.7488], ["O", 0.3825, 0.1077, 0.7322], ["Tb", 0.7809, 0.2602, 0.5503], ["O", 0.1608, 0.6073, 0.8108], ["Tb", 0.0431, 0.729, 0.4995], ["Tb", 0.0307, 0.4415, 0.8144], ["Tb", 0.2762, 0.2743, 0.7022], ["Tb", 0.7591, 0.7536, 0.6825], ["Tb", 0.6066, 0.4944, 0.9269], ["O", 0.5808, 0.8822, 0.5063], ["N", 0.0475, 0.5221, 0.4883], ["O", 0.9036, 0.8299, 0.721], ["N", 0.886, 0.3532, 0.4631], ["Tb", 0.534, 0.4481, 0.8286], ["N", 0.1212, 0.6284, 0.9694], ["O", 0.3659, 0.8487, 0.5553], ["O", 0.6228, 0.4102, 0.6402], ["N", 0.5642, 0.652, 0.5595], ["Tb", 0.9886, 0.2379, 0.7347], ["O", 0.8465, 0.1, 0.7013], ["Tb", 0.7657, 0.5006, 0.7525], ["O", 0.8032, 0.62, 0.906], ["O", 0.155, 0.8667, 0.7243], ["Tb", 0.01, 0.5072, 0.6772], ["N", 0.0871, 0.8386, 0.5522], ["O", 0.3256, 0.4887, 0.5523], ["O", 0.4593, 0.5283, 0.4815], ["O", 0.687, 0.8134, 0.8784], ["O", 0.9707, 0.3074, 0.9498], ["O", 0.89, 0.6702, 0.5462], ["O", 0.876, 0.3851, 0.7062], ["O", 0.5625, 0.2575, 0.5558], ["Tb", 0.248, 0.4962, 0.4928], ["O", 0.4944, 0.2263, 0.8182], ["Tb", 0.7994, 0.9671, 0.8631], ["Tb", 0.5132, 0.2328, 0.6193], ["O", 0.712, 0.6719, 0.4793], ["Tb", 0.2908, 0.7627, 0.9554], ["N", 0.1217, 0.1464, 0.6837], ["O", 0.15, 0.7041, 0.6297], ["O", 0.8528, 0.1634, 0.8737], ["O", 0.7821, 0.9931, 0.553], ["N", 0.5479, 0.0228, 0.6135], ["Tb", 0.2615, 0.7298, 0.6881], ["Tb", 0.3082, 0.2383, 0.8401], ["Tb", 0.7938, 0.9662, 0.7563], ["O", 0.4919, 0.5741, 0.8796], ["Tb", 0.9956, 0.9693, 0.9476], ["O", 0.3057, 0.1541, 0.9028], ["O", 0.0118, 0.0607, 0.7663], ["O", 0.1026, 0.129, 0.9782], ["N", 0.2511, 0.9481, 0.9499], ["N", 0.9066, 0.5811, 0.79], ["Tb", 0.2067, 0.0312, 0.7523], ["O", 0.2867, 0.7538, 0.8886], ["O", 0.2356, 0.2967, 0.4838], ["Tb", 0.4984, 0.0172, 0.8134], ["Tb", 0.9543, 0.5268, 0.9347], ["Tb", 0.4958, 0.9993, 0.6835], ["O", 0.9357, 0.7865, 0.959], ["O", 0.8801, 0.615, 0.6454], ["O", 0.8646, 0.8466, 0.8136]]}, "definitions": "The barrier for holes is the channel's valence edge less the insulator's, and that for electrons is the insulator's conduction edge less the channel's. By our own rule, the glass's valence edge passes over one filled level for every 20 anions, which in oxides usually puts it 0.2 to 0.7 eV under the highest, and with nitrogen can put it further. Its conduction edge passes over up to as many empty levels that are spread over fewer than ten atoms.", "run_times": ["r²SCAN and HSE06 on the channel's crystal in our DFT code (8 atoms): 46 s on 16 vCPUs (Intel Xeon).", "melt, quench and vibrations of the glass with PET-MAD, 6 runs (99 atoms): 1,347 to 2,157 s each on 4 vCPUs (AMD EPYC).", "r²SCAN relaxation of the glass in our DFT code, 6 runs (99 atoms): 124 to 620 s each on 16 vCPUs (AMD EPYC, Intel Xeon).", "levels of the glass in our DFT code, once with HSE06 and twice with dielectric-dependent PBE0, 6 runs (99 atoms): 419 to 729 s each on 16 vCPUs (Intel Xeon).", "melt and quench of the insulator on the channel with PET-MAD, 10 runs (223 atoms): 815 to 1,514 s each on 16 vCPUs (AMD EPYC).", "r²SCAN relaxation of the stack in our DFT code, 10 runs (223 atoms): 268 to 580 s each on 16 vCPUs (AMD EPYC, Intel Xeon)."]}